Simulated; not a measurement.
{"formula": "IrPdZnSn", "space_group": "I-4m2", "property": "electric field gradients and quadrupole couplings", "method": {"name": "r²SCAN", "program": "our DFT code", "known_error": "These runs use's own PAW data, which differ from the ground state's."}, "notes": ["The gradients are for atoms at rest. Vzz is the tensor's principal value of largest size. A coupling is the size of eQVzz/h, for the isotope's tabulated quadrupole moment Q (Stone, IAEA, INDC(NDS)-0833, 2021).", "Spin–orbit coupling is left out, which can move the gradients at and beside Ir and Sn. In our tests it moved some heavy elements' by next to nothing, and Bi's in Bi₂Se₃ by over half."], "caution": "Some of these results are doubtful; see the notes after them.", "structure": {"cell": {"a": 4.158, "c": 7.194}, "sites": [["Ir", "2a", 0, 0, 0], ["Pd", "2b", 0, 0, 0.5], ["Zn", "2c", 0, 0.5, 0.25], ["Sn", "2d", 0, 0.5, 0.75]], "relaxed_in": "r²SCAN", "starting_structure": "a calculated one from the Alexandria database"}, "values": {"sites": {"Ir": {"Vzz_1e21_V_per_m2": 8.85, "asymmetry": 0.0, "Vzz_axis": "along c", "isotope": "191Ir", "quadrupole_coupling_size_MHz": 175, "highest_NQR_line_MHz": 87.3}, "Pd": {"Vzz_1e21_V_per_m2": 4.73, "asymmetry": 0.0, "isotope": "105Pd", "quadrupole_coupling_size_MHz": 75.5, "highest_NQR_line_MHz": 22.6}, "Zn": {"Vzz_1e21_V_per_m2": -2.46, "asymmetry": 0.0, "isotope": "67Zn", "quadrupole_coupling_size_MHz": 7.25, "highest_NQR_line_MHz": 2.18}, "Sn": {"Vzz_1e21_V_per_m2": -6.35, "asymmetry": 0.0}}}, "ground_state": {"method": "r²SCAN", "program": "our DFT code", "energy_above_hull_meV_per_atom": 111, "magnetic_order": "none"}, "notes_on_the_results": {"notes": ["By Löwdin's projections in our DFT code, Ir's d orbitals hold 8.40 electrons, and dxy + dx²−y² − (dxz + dyz)/2 − dz² is +0.03, with z along the axis of Vzz. These counts move charge from anions to cations, so they compare only between sites with like neighbours, and to about 0.03 electron. A positive imbalance makes Vzz more positive, but uneven p orbitals, which aren't counted, often outweigh it.", "The gradient at Pd is what is left of large parts that cancel. In our repeats of gradients over 0.3 × 10²¹ V/m² that passed our other checks, our DFT code's and VASP's sizes differed by over a quarter at 3 of 36 sites of Pd.", "The gradient at Ir is less sure than the known error says.", "At Pd, Zn and Sn, a coarser mesh of k-points may change the gradient by up to a quarter, or by 0.04 × 10²¹ V/m² where it is small."]}, "run_times": {"this_property": ["Our DFT code, r²SCAN single point with electric field gradients (4 atoms, 16,384 k-points): 2.0 min on 4 vCPUs (Intel Xeon).", "Our DFT code, r²SCAN single point with electric field gradients on a coarser k-mesh as a check (4 atoms, 6,400 k-points): 95 s on 4 vCPUs (Intel Xeon).", "Our DFT code, r²SCAN single point (4 atoms, 3,456 k-points): 57 s on 4 vCPUs (Intel Xeon).", "Together these used 18 vCPU-minutes."]}}